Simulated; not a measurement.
{"formula": "C32H30Cu2N6O6", "space_group": "P-1", "property": "magnetic ground state among collinear orders", "method": {"name": "r²SCAN+rVV10", "program": "dft", "known_error": "On insulators without a U in our tests, it told rightly whether a magnet has a net moment or is an antiferromagnet in 124 of 135, missed measured ordered moments by 0.4 μB on average, and gave an order to 9 of 22 that really have none. Its competing phases and elements may have used any of our builds. Put on one zero, their energies agreed within 0.13 meV per atom in nine of ten, but about one magnetic run in fifty ended in another state."}, "notes": ["The moments are spins alone, and a site's is that within a sphere whose radius is about 0.4 of its atom's shortest bond.", "A label such as N1 counts that element's sites, in the structure's order.", "r²SCAN binds monovalent Cu in oxides too weakly against divalent Cu and the metal, by about 0.1 eV for each Cu atom in our test against measurement. So it makes Cu₂O unstable against CuO and Cu, though the real one is stable.", "Without a U, the gap in r²SCAN+rVV10 of a compound with moments on an open d shell can be several times too narrow."], "caution": "Some of these results are doubtful; see the notes after them.", "structure": {"cell": {"a": 7.024, "b": 10.756, "c": 11.129, "alpha": 115.36, "beta": 102.85, "gamma": 96.34}, "sites": [["N", "2i", 0.1003, 0.2666, 0.9266], ["N", "2i", 0.1203, 0.4676, 0.8613], ["N", "2i", 0.3737, 0.3925, 0.1626], ["H", "1a", 0, 0, 0], ["H", "1h", 0.5, 0.5, 0.5], ["H", "2i", 0.0276, 0.866, 0.2881], ["H", "2i", 0.084, 0.6733, 0.7049], ["H", "2i", 0.1273, 0.0906, 0.3597], ["H", "2i", 0.1748, 0.5453, 0.48], ["H", "2i", 0.2006, 0.7957, 0.2], ["H", "2i", 0.1906, 0.9709, 0.5105], ["H", "2i", 0.2118, 0.2463, 0.2046], ["H", "2i", 0.2413, 0.7514, 0.437], ["H", "2i", 0.2666, 0.671, 0.9253], ["H", "2i", 0.2769, 0.3423, 0.4594], ["H", "2i", 0.3527, 0.0459, 0.0842], ["H", "2i", 0.398, 0.1099, 0.7564], ["H", "2i", 0.4517, 0.8047, 0.7927], ["H", "2i", 0.491, 0.1456, 0.0263], ["Cu", "2i", 0.2796, 0.4475, 0.0213], ["C", "2i", 0.0185, 0.65, 0.2363], ["C", "2i", 0.0466, 0.7717, 0.2038], ["C", "2i", 0.0518, 0.5804, 0.719], ["C", "2i", 0.0905, 0.541, 0.3835], ["C", "2i", 0.1112, 0.1871, 0.9872], ["C", "2i", 0.1276, 0.6568, 0.3603], ["C", "2i", 0.1534, 0.5808, 0.8408], ["C", "2i", 0.2189, 0.1489, 0.4679], ["C", "2i", 0.2555, 0.0826, 0.5518], ["C", "2i", 0.2786, 0.2472, 0.1246], ["C", "2i", 0.3042, 0.2914, 0.5247], ["C", "2i", 0.3711, 0.1594, 0.6893], ["C", "2i", 0.4279, 0.1521, 0.1094], ["C", "2i", 0.4274, 0.373, 0.6631], ["C", "2i", 0.4578, 0.3058, 0.7502], ["C", "2i", 0.4801, 0.4783, 0.2925], ["O", "2i", 0.0068, 0.9357, 0.0656], ["O", "2i", 0.4405, 0.6318, 0.1171], ["O", "2i", 0.4948, 0.5692, 0.6168]], "relaxed_in": "r²SCAN+rVV10", "starting_structure": "a measured one from the Crystallography Open Database"}, "values": {"magnetic_order": "antiferromagnetic", "kind_of_order_is_decided_in_this_method": true, "net_moment_μB_per_formula_unit": 0.0, "site_moments_μB": {"N1": [0.06, -0.06], "N2": [0.05, -0.05], "N3": [0.06, -0.06], "Cu": [0.63, -0.63], "O2": [0.06, -0.06]}, "list_of_orders": [{"order": "the ground state's order (spins opposed in all of the Cu–Cu pairs at 3.38 Å, all at 4.19 Å, all at 9.76 Å and all at 9.93 Å)", "energy_meV_per_magnetic_atom": -1.0}, {"order": "spins opposed in all of the Cu–Cu pairs at 3.38 Å, none at 4.19 Å, all at 9.76 Å and all at 9.93 Å", "energy_meV_per_magnetic_atom": -0.9}, {"order": "spins opposed in none of the Cu–Cu pairs at 3.38 Å, all at 4.19 Å, all at 9.76 Å and all at 9.93 Å", "energy_meV_per_magnetic_atom": -0.8}, {"order": "spins opposed in none of the Cu–Cu pairs at 3.38 Å, none at 4.19 Å, all at 9.76 Å and all at 9.93 Å", "energy_meV_per_magnetic_atom": -0.7}, {"order": "parallel spins", "energy_meV_per_magnetic_atom": 0}]}, "ground_state": {"method": "r²SCAN+rVV10", "program": "dft", "energy_above_hull_meV_per_atom": 196}, "notes_on_the_results": {"notes": ["By their coarse meshes of k-points, the list's energies can be several meV off.", "Its volume ends 6% smaller than in the measured structure from which it began. The calculation leaves out thermal and zero-point expansion.", "Spins are opposed in all of the Cu–Cu pairs at 3.38 Å and in all at 4.19 Å. The spins form alternating (1 0 −1) layers, 3.1 to 3.3 Å apart.", "This is the lowest state found from 17 collinear starts. The list's distances and energies, per Cu, are from rougher runs with fewer k-points, on the structure relaxed from parallel spins. With the full k-points, and relaxed only where that promised a gain, this state lies 1.0 meV per Cu below parallel spins. Relaxing this order promised next to no gain, so its structure is the one to which the parallel start relaxed. The list leaves out further states, from −0.7 up."]}}